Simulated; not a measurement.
{"formula": "Fr2OsBrClF4", "space_group": "Fmm2", "property": "magnetic ground state among collinear orders", "method": {"name": "r²SCAN", "program": "dft", "known_error": "On insulators without a U in our tests, it told rightly whether a magnet has a net moment or is an antiferromagnet in 124 of 135, missed measured ordered moments by 0.4 μB on average, and gave an order to 9 of 22 that really have none."}, "notes": ["The moments are spins alone, and a site's is that within a sphere whose radius is about 0.4 of its atom's shortest bond. That holds only a third to three quarters of a 4d or 5d ion's spin.", "A label such as F1 counts that element's sites, in the structure's order.", "The values with spin–orbit coupling rest on a further run, with no atom moved and the spins started along c. All the others leave it out.", "Nearly all the compounds of Fr from which the hull is built are copies of like elements' compounds, so a missing competing phase is likelier than usual.", "The magnetic orders were compared without spin–orbit coupling, which is strong on Os, and can change which is lowest."], "caution": "Some of these results are doubtful; see the notes after them.", "values": {"magnetic_order": "antiferromagnetic", "kind_of_order_is_decided_in_this_method": true, "net_moment_μB_per_formula_unit": 0.0, "site_moments_μB": {"Os": [0.98, -0.98], "F1": [0.03, -0.03], "F2": [0.11, -0.11]}, "with_spin_orbit": {"sizes_of_spin_moments_μB": {"Os": 0.93}}, "without_it_on_the_same_k_points": {"sizes_of_spin_moments_μB": {"Os": 0.98}}, "list_of_orders_from_another_structure_or_filling": [{"order": "the ground state's order (spins opposed in all of the Os–Os pairs at 6.57 Å and all at 6.87 Å)", "energy_meV_per_magnetic_atom": -1.6}, {"order": "spins opposed in all of the Os–Os pairs at 6.57 Å and none at 6.87 Å", "energy_meV_per_magnetic_atom": -1.5}, {"order": "spins opposed in none of the Os–Os pairs at 6.57 Å and all at 6.87 Å", "energy_meV_per_magnetic_atom": -0.3}, {"order": "parallel spins", "energy_meV_per_magnetic_atom": 0}]}, "structure": {"cell": {"a": 9.924, "b": 10.704, "c": 8.615}, "sites": [["Fr", "8b", 0.25, 0.25, 0], ["Os", "4a", 0, 0, 0.2403], ["Br", "4a", 0, 0, 0.9504], ["Cl", "4a", 0, 0, 0.513], ["F", "8c", 0, 0.1854, 0.2418], ["F", "8d", 0.1929, 0, 0.2407]], "relaxed_in": "r²SCAN", "starting_structure": "a guess, made by putting other elements into another crystal's structure, with its cell estimated from like compounds, by learned potentials and a fit to DFT's volumes"}, "ground_state": {"method": "r²SCAN", "program": "dft", "energy_above_hull_meV_per_atom": 19}, "notes_on_the_results": {"notes": ["By their coarse meshes of k-points, the list's energies can be several meV off.", "The runs in the list of orders had another structure, spin state or filling of the orbitals than the ground state, so their energies don't measure the coupling of its spins.", "The crystal's relaxation began in space group I4mm with 9 atoms in the primitive cell, and didn't keep that symmetry.", "Spins are opposed in all of the Os–Os pairs at 6.57 Å and in all at 6.87 Å. The spins form alternating (001) layers, 4.3 Å apart. With its spins parallel, the net moment is 2.00 μB per formula unit, which counts the spin outside the spheres too.", "This is the lowest state found from 12 collinear starts. The list's distances and energies, per Os, are from rougher runs with fewer k-points, on one structure close to the final one. With the two compared states relaxed and with the full k-points, this state lies 1.6 meV per Os below parallel spins.", "The starting structure's symmetry leaves electrons in a partly filled degenerate level, so strains that split it were tried too, and led to this state.", "Parallel spins gain 156 meV per Os on leaving the crystal's symmetry, under which the electrons share a degenerate level's orbitals equally. That comes from filling some of those orbitals rather than others, together with the distortion, and mostly from the filling if the atoms hardly move. The comparison of the orders allows for it.", "Without a U, the gap in r²SCAN of a compound with moments on an open d shell can be several times too narrow.", "By the formula's charges, its Os has four 5d electrons, and in an octahedron spin–orbit coupling usually leaves such an ion with no moment (J = 0). So the real crystal may well have no moments on Os, and no order of them. In our tests K₂OsBr₆ and Ba₂YIrO₆ kept their moments even with the coupling, though both are really non-magnetic (Warzanowski et al., doi:10.1103/PhysRevB.108.125120, 2023; and Hammerath et al., arXiv:1707.06027, 2017)."]}}